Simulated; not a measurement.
{"formula": "TmAu", "space_group": "Pm-3m", "property": "relaxed structure and ground state", "method": {"name": "rev-vdW-DF2", "program": "VASP 6.6.1", "in_general": "The crystal is relaxed with density functional theory in VASP, a plane-wave PAW code, using rev-vdW-DF2, a nonlocal van der Waals functional, with spin. DFT starts from a learned potential's guess (PET-MAD or PET-OMat) where that lies near the starting structure, and from the starting structure too where the guess goes far. A few collinear magnetic orders are tried wherever a moment survives, and the relaxation keeps the starting symmetry unless such an order lowers it. All this is at 0 K, for perfectly ordered crystals, without zero-point energy, spin–orbit coupling or a Hubbard U. VASP gives the energies, forces and stresses, and our own optimiser moves the atoms and the cell, with the stress corrected for the finite cutoff.", "caveats": ["Holding 4f in the core can leave false steps in formation energy against La and Lu, which keep it in the valence. We haven't measured them in rev-vdW-DF2. A frozen 4f shell overstates the lanthanides' contraction. In our r²SCAN tests against measured cells, insulators' volumes were typically 2% too large with Pr or Nd and 1 to 2% too small with Dy to Tm, against 0.5% too large with Y, La or Lu.", "Our PAW files hold the 4f electrons of Tm in the core, as those of a trivalent ion, so its 4f moments and levels are left out unless a method treats that shell by name."]}, "notes": ["Tm is calculated as trivalent, with its 4f electrons held in the core, so their moment and levels are left out.", "Holding 4f in the core can leave false steps in formation energy against La and Lu, which keep it in the valence. We haven't measured them in rev-vdW-DF2. A frozen 4f shell overstates the lanthanides' contraction. In our r²SCAN tests against measured cells, insulators' volumes were typically 2% too large with Pr or Nd and 1 to 2% too small with Dy to Tm, against 0.5% too large with Y, La or Lu."], "values": {"volume_Å3_per_atom": 21.83, "density_g_per_cm3": 13.92, "formation_energy_eV_per_atom": -0.934, "band_gap_eV": 0.0, "magnetic_order_without_4f_moments": "none"}, "structure": {"cell": {"a": 3.521}, "sites": [["Tm", "1a", 0, 0, 0], ["Au", "1b", 0.5, 0.5, 0.5]], "relaxed_in": "rev-vdW-DF2", "starting_structure": "a measured one from the Crystallography Open Database", "before_relaxation": {"space_group": "Pm-3m", "cell": {"a": 3.52}, "sites": [["Tm", "1a", 0, 0, 0], ["Au", "1b", 0.5, 0.5, 0.5]]}}, "measured": ["Measured at an unlisted temperature: a = 3.520 Å (McMasters et al., Journal of the Less Common Metals, 1971; COD 1510316). The relaxed volume is 0.1% larger."], "notes_on_the_results": {"notes": ["Relaxed TmAu: space group Pm-3m, 2 atoms in the primitive cell, 21.83 Å³ per atom, 13.92 g/cm³", "Neighbours: Tm has 8 Au at 3.05 Å and 6 Tm at 3.52 Å. Au has 8 Tm at 3.05 Å and 6 Au at 3.52 Å.", "Formation energy: −0.934 eV per atom, from hcp Tm (space group P6_3/mmc) and fcc Au (space group Fm-3m).", "Magnetism: no moments. No lower state came from starting with parallel or opposed spins. Tm's 4f moment is left out, since its 4f electrons are held in the core.", "Band gap (rev-vdW-DF2): none, so it is a metal. The density of states at the Fermi level, averaged over about 0.1 eV, is 0.46 per eV per atom."]}, "run_times": {"this_calculation": ["VASP, rev-vdW-DF2 single point, 7 runs (light settings): from 8 s (2 atoms, 5×5×5 k-mesh, spin-polarised) to 73 s (4 atoms, 512 k-points, spin-polarised) on 16 vCPUs, summing to 3.7 min.", "The learned potential PET-OMat, finite-difference Hessian to precondition DFT's relaxation, 2 runs (2 atoms): 6 to 7 s each on 4 vCPUs (Intel Xeon).", "VASP, rev-vdW-DF2 relaxation, 2 runs (2 atoms, 3 steps): 35 s (11×11×11 k-mesh) and 54 s (2,916 k-points) on 16 vCPUs.", "VASP, rev-vdW-DF2 single point with band energies (2 atoms, 11×11×11 k-mesh, bands at 118 k-points): 24 s on 16 vCPUs (Intel Xeon).", "Together these used 90 vCPU-minutes."]}}